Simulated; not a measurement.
{"formula": "MgV2O6", "space_group": "C2/m", "property": "relaxed structure and ground state", "method": {"name": "BLYP", "program": "dft", "in_general": "The crystal is relaxed with density functional theory in a plane-wave PAW code, using BLYP, a GGA functional, with spin. DFT starts from a learned potential's guess (PET-MAD or PET-OMat) where that lies near the starting structure, and from the starting structure too where the guess goes far. A few collinear magnetic orders are tried wherever a moment survives, and the relaxation keeps the starting symmetry unless such an order lowers it. All this is at 0 K, for perfectly ordered crystals, without zero-point energy, spin–orbit coupling, a Hubbard U or long-range dispersion forces."}, "caution": "Some of these results are doubtful; see the notes after them.", "structure": {"cell": {"a": 10.356, "b": 3.156, "c": 13.769, "beta": 106.44}, "sites": [["Mg", "2a", 0, 0, 0], ["V", "4i", 0.225, 0, 0.8322], ["O", "4i", 0.1103, 0, 0.894], ["O", "4i", 0.2895, 0, 0.2353], ["O", "4i", 0.3789, 0, 0.9198]], "relaxed_in": "BLYP", "starting_structure": "a measured one from the Crystallography Open Database", "before_relaxation": {"space_group": "C2/m", "cell": {"a": 9.279, "b": 3.502, "c": 6.731, "beta": 111.77}, "sites": [["Mg", "2a", 0, 0, 0], ["V", "4i", 0.1949, 0, 0.6564], ["O", "4i", 0.0393, 0, 0.7236], ["O", "4i", 0.307, 0, 0.4348], ["O", "4i", 0.3483, 0, 0.8867]]}}, "values": {"volume_Å3_per_atom": 23.98, "density_g_per_cm3": 1.71, "formation_energy_eV_per_atom": -2.661, "band_gap_eV": 2.41, "least_direct_gap_eV": 2.8, "magnetic_order": "none"}, "measured": ["The calculation began from the structure of COD 1522587 (Ng and Calvo, Canadian Journal of Chemistry 50, 3619, 1972)."], "notes_on_the_results": {"notes": ["Relaxed MgV₂O₆: space group C2/m, 9 atoms in the primitive cell, 23.98 Å³ per atom, 1.71 g/cm³", "Neighbours: Mg has 6 O (2 at 2.09 and 4 at 2.12 Å) [MgO₆ octahedron, angles 84 to 96°]. V has 4 O (1 at 1.64, 1 at 1.71 and 2 at 1.82 Å) [VO₄ tetrahedron, uneven bonds, angles 107 to 121°]. O1 has 1 V at 1.64 Å and 1 Mg at 2.09 Å. O2 has 2 V at 1.82 Å (121° apart). O3 has 1 V at 1.71 Å and 2 Mg at 2.12 Å. The shortest Mg–Mg distance is 3.16 Å, V–V 3.16 Å and Mg–V 3.50 Å.", "The strongest bonds, judged by their lengths, form layers, and the shortest contact between those is O–O at 7.36 Å.", "DFT ends in this structure from the starting structure. From a learned potential's guess it ends in another form, which isn't clearly lower.", "Formation energy: −2.661 eV per atom, from hcp Mg (space group P6_3/mmc), bcc V (space group Im-3m) and O₂ molecules.", "Magnetism: no moments survive from a start with parallel spins.", "Band gap (BLYP): 2.41 eV, indirect, from the zone-boundary point k = (0, 0, 0.5) to a point near k = (0, 0.45, 0). The least direct gap is 2.80 eV, at a point near k = (0, 0.43, 0). Here k is in the reciprocal axes of the conventional cell."]}, "run_times": {"this_calculation": ["BLYP single point, 3 runs (9 atoms): from 6 s (108 k-points, spin-polarised) to 8 s (384 k-points) on 4 vCPUs (AMD EPYC), summing to 21 s.", "BLYP relaxation, 5 runs (9 atoms): from 4 s (40 k-points, 2 steps) to 30 s (64 k-points, 19 steps) on 4 vCPUs (AMD EPYC), summing to 71 s.", "BLYP relaxation (9 atoms, 225 k-points, 2 steps): 5 s on 16 vCPUs (AMD EPYC).", "BLYP single point with band energies, 2 runs (9 atoms, 54 k-points): 6 s (bands at 25 k-points) and 9 s (bands at 112 k-points) on 4 vCPUs (AMD EPYC).", "Together these used 8.5 vCPU-minutes."]}}